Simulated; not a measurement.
{"formula": "ZnFeF5", "space_group": "P-1", "property": "relaxed structure and formation energy", "method": {"name": "r²SCAN+U (U = 2.5 eV on Fe)", "program": "dft", "known_error": "On oxides and halides with a U in our tests, it missed measured formation enthalpies by 0.03 eV per atom and volumes by 1% on average. Its competing phases and elements may have used any of our builds. Put on one zero, their energies agreed within 0.13 meV per atom in nine of ten, but about one magnetic run in fifty ended in another state."}, "notes": ["A learned potential took the relaxation's first steps, and DFT finished it. No distortion of lower symmetry was looked for, except any that an order of spins or orbitals brings, so the crystal may be unstable against one.", "The hull is built from a list of measured and predicted phases of these elements, in the same method. Most of those were relaxed by a learned potential and then loosely by DFT, which in a few left the potential's cell as it was.", "The energies of the metals with a U, and of O₂, F₂ and Cl₂, each have a shift that is fitted to measured formation enthalpies.", "In our tests on fluorides of Cr and Co, the method favoured the metal's higher valence by about 0.2 eV per metal atom, which bears on the energy above the hull.", "A label such as Fe1 counts that element's sites, in the structure's order.", "The formation energy is relative to hcp Zn, Fe's fitted energy and F₂'s fitted energy.", "Its gap is called direct or indirect in the zone of the magnetic cell, which is twice as large as the crystal's primitive cell and folds its bands.", "In our tests on five chlorides and bromides, the gap in r²SCAN with a U was up to 1.5 eV too narrow. We have tested no fluoride, whose gap may be several eV too narrow.", "r²SCAN+U can choose the wrong magnetic order, or give one to a crystal that really has none."], "values": {"formation_energy_eV_per_atom": -2.569, "energy_above_hull_meV_per_atom": 54, "band_gap_eV": 3.13, "gap_is_direct": true, "least_direct_gap_eV": 3.13, "density_g_per_cm3": 4.09, "volume_Å3_per_atom": 12.53, "magnetic_order": "antiferromagnetic", "kind_of_order_is_decided_in_this_method": true, "net_moment_μB_per_formula_unit": 0.0, "dimensions_of_bonding": 3, "is_polar": false, "nearest_neighbours_Å": {"Fe–F": 1.91, "Zn–F": 1.91}, "neighbours": {"Zn": "6 F at 1.91 to 2.35 Å", "Fe1 and Fe2": "6 F at 1.91 to 1.99 Å [FeF₆ octahedron, angles 83 to 97°]", "F1": "2 Fe at 1.97 and 1.99 Å (142° apart) and 1 Zn at 2.35 Å", "F2, F3 and F5": "1 Fe at 1.91 to 1.92 Å and 1 Zn at 1.91 to 1.99 Å (Fe–F–Zn 143 to 170°)", "F4": "1 Fe at 1.92 Å and 2 Zn at 2.04 and 2.26 Å"}, "shortest_distances_of_other_pairs_Å": {"Zn–Fe": 3.36, "Zn–Zn": 3.5, "Fe–Fe": 3.74}, "lowest_mixture_of_other_formulas": [{"formula": "FeF3", "space_group": "R-3c", "share_of_atoms": 0.571, "formation_energy_eV_per_atom": -2.638, "structure_is_from": "the Materials Project"}, {"formula": "ZnF2", "space_group": "P4_2/mnm", "share_of_atoms": 0.429, "formation_energy_eV_per_atom": -2.605, "structure_is_from": "the Materials Project"}], "energy_above_that_mixture_meV_per_atom": 54}, "structure": {"cell": {"a": 5.16, "b": 5.328, "c": 7.299, "alpha": 109.25, "beta": 97.06, "gamma": 107.26}, "sites": [["Zn", "2i", 0.4742, 0.2491, 0.7659], ["Fe", "1a", 0, 0, 0], ["Fe", "1g", 0, 0.5, 0.5], ["F", "2i", 0.1011, 0.8508, 0.7452], ["F", "2i", 0.1779, 0.3367, 0.6488], ["F", "2i", 0.2852, 0.9095, 0.1294], ["F", "2i", 0.2879, 0.3481, 0.0332], ["F", "2i", 0.3417, 0.7009, 0.4502]], "relaxed_in": "r²SCAN+U (U = 2.5 eV on Fe)", "before_relaxation": {"source": "a calculated one from the Materials Project", "space_group": "C2/c", "cell": {"a": 8.66, "b": 6.282, "c": 7.636, "beta": 116.57}, "sites": [["Zn", "4e", 0, 0.4734, 0.25], ["Fe", "4a", 0, 0, 0], ["F", "4e", 0, 0.114, 0.25], ["F", "8f", 0.0137, 0.2991, 0.9551], ["F", "8f", 0.2472, 0.0289, 0.6354]]}}, "notes_on_the_results": {"notes": ["The crystal's relaxation began in space group C2/c with 14 atoms in the primitive cell, and didn't keep that symmetry.", "Through its 6 F, Zn shares edges with 1 Zn and 1 Fe, and corners with 5 Fe. Through its 6 F, Fe1 shares edges with 2 Zn, and corners with 4 Zn and 2 Fe (Fe–F–Fe 142°). Through its 6 F, Fe2 shares corners with 6 Zn and 2 Fe (Fe–F–Fe 142°).", "Another structure of this formula, one from the Materials Project in space group C2/c, lies 1 meV per atom above the crystal, which counts as a tie, and has nearly the same volume.", "Occupations of the d shells' natural orbitals, out of 1 for each spin, with U = 2.5 eV on Fe: Fe1, majority 0.99 × 5 and minority 0.21, 0.19, 0.09, 0.08, 0.07; Fe2, majority 0.99 × 5 and minority 0.21, 0.18, 0.09, 0.08, 0.07."]}, "run_times": {"relaxation_and_ground_state": ["The learned potential PET-OMat, first guess at the structure, which DFT may not use (14 atoms): 10 s on 4 vCPUs (Intel Xeon).", "r²SCAN+U single point, 3 runs (14 atoms, spin-polarised): from 11 s (60 k-points) to 61 s (245 k-points) on 4 vCPUs (Intel Xeon), summing to 89 s.", "r²SCAN+U relaxation (14 atoms, 60 k-points, spin-polarised, 7 steps): 23 s on 4 vCPUs (Intel Xeon 6975P-C).", "r²SCAN+U single point, 6 runs (14 atoms, light settings): from 10 s (60 k-points, spin-polarised) to 15 s (72 k-points, spin-polarised) on 4 vCPUs (AMD EPYC), summing to 74 s.", "r²SCAN+U single point, 8 runs (28 atoms, spin-polarised): from 6 s (30 k-points, light settings) to 24 s (120 k-points) on 16 vCPUs (AMD EPYC), summing to 83 s.", "r²SCAN+U relaxation (28 atoms, 30 k-points, spin-polarised, 8 steps): 23 s on 16 vCPUs (AMD EPYC).", "r²SCAN+U single point with band energies, 3 runs (28 atoms, 120 k-points, spin-polarised): from 31 s (bands at 30 k-points) to 54 s (bands at 112 k-points) on 16 vCPUs (AMD EPYC), summing to 2.0 min.", "Together these used 73 vCPU-minutes."]}}